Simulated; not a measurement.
{"formula": "Ba5Mg19Si12", "space_group": "P-62m", "property": "band gap", "method": {"name": "HSE06, without phonons or spin–orbit coupling", "program": "dft", "known_error": "In our tests HSE06 closed several narrow gaps, of up to 0.3 eV, and an optical one of 0.75 eV. A zero can also be false where the real crystal has a lower symmetry."}, "caution": "The crystal's structure or ground state is in some doubt; see the notes after the results.", "values": {"band_gap_eV": 0.0}, "structure": {"cell": {"a": 14.66, "c": 4.478}, "sites": [["Ba", "2c", "1/3", "2/3", 0], ["Ba", "3g", 0.1898, 0, 0.5], ["Mg", "1a", 0, 0, 0], ["Mg", "3f", 0.5583, 0, 0], ["Mg", "3g", 0.7191, 0, 0.5], ["Mg", "6j", 0.1753, 0.8002, 0], ["Mg", "6k", 0.1233, 0.485, 0.5], ["Si", "3f", 0.3717, 0, 0], ["Si", "3f", 0.8233, 0, 0], ["Si", "6k", 0.1673, 0.6897, 0.5]], "relaxed_in": "r²SCAN", "starting_structure": "a guess, made by putting other elements into another crystal's structure, and relaxing or resizing it with learned potentials"}, "ground_state": {"method": "r²SCAN", "program": "dft", "energy_above_hull_meV_per_atom": 0, "band_gap_eV": 0.0, "magnetic_order": "none"}, "notes_on_the_results": {"notes": ["The bands touch, cross or nearly do, so any gap is under 0.05 eV.", "The band edges aren't followed once the gap has closed, so how far the bands overlap or have crossed is unknown.", "The remaining notes are on the crystal's structure and ground state.", "The ground state's bands, in r²SCAN, touch or overlap only slightly, and that functional can close a real gap."]}, "run_times": {"this_property": ["HSE06 single point with band energies (36 atoms, 20 k-points, bands at 5 k-points): 94 s on 32 vCPUs (Intel Xeon)."]}}